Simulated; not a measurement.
{"formula": "Zn3P2S8", "space_group": "P-4n2", "property": "point defect", "of": {"defect": "interstitial S"}, "method": {"name": "r²SCAN supercell at one k-point, searched from several starting structures in PBEsol, corrected for its size, and set against HSE06's band edges", "program": "VASP 6.6.1, with our DFT code for the band edges and the permittivity, and pydefect 0.10.1 for the correction"}, "notes": ["Charges from +2 to −2 were calculated, in a supercell of 52 atoms whose images lie 11.1 Å apart. There, at one mean-value k-point, away from Γ, VASP relaxed 16 defect structures with PBEsol, and then, with r²SCAN, the best at each charge that the defect held. A relaxation stops, often at its first step in the second functional, once it is predicted to gain under 4 meV more in the first or 8 meV in the second, and that gain is counted. One that runs out of steps may have up to 50 meV left. The size correction (after Kumagai and Oba) uses a static permittivity of 8.0 to 9.2 by axis.", "The remaining notes are on the crystal's structure and ground state.", "The gap in r²SCAN is typically 20 to 30% too narrow, by our tests."], "values": {"host_band_gap_eV": 3.46, "stable_charges": [2, 0, -2], "further_charges_may_be_stable": true, "transition_levels": [{"charges": "+2/0", "above_valence_band_eV": 0.56, "below_conduction_band_eV": 2.9}, {"charges": "0/-2", "above_valence_band_eV": 2.69, "below_conduction_band_eV": 0.77}], "formation_energy_with_fermi_level_at_valence_band_top_eV": {"+2": 0.12, "+1": 0.69, "0": 1.23, "-2": 6.61}, "formation_energy_with_fermi_level_in_mid_gap_eV": 1.23, "growth_for_these_energies": {"favours_the_defect": "most", "chemical_potentials_from_elements_at_0_K_eV": {"S": 0.0}, "in_equilibrium_with": ["elemental S"]}, "opposite_growth": {"chemical_potentials_from_elements_at_0_K_eV": {"S": -0.14}, "in_equilibrium_with": ["solid ZnS from the Materials Project", "solid Zn₄(P₂S₆)₃ from the Materials Project"], "adds_to_formation_energy_eV": 0.14}, "capture_of_a_carrier": {"charge_before": 2, "captures": "electron", "zero_phonon_line_eV": 2.88, "relaxation_energy_eV": 1.44, "mean_phonon_energy_meV": 29, "huang_rhys_factor": null, "classical_barrier_to_nonradiative_capture_eV": 0.36, "emission_peak_if_radiative_eV": 1.44, "emission_width_at_300_K_eV": 0.68}}, "structure": {"cell": {"a": 7.833, "c": 9.096}, "sites": [["Zn", "2a", 0, 0, 0], ["Zn", "4h", 0, 0.5, 0.0154], ["P", "4f", 0.2423, 0.2577, 0.25], ["S", "8i", 0.0235, 0.7485, 0.8622], ["S", "8i", 0.0312, 0.237, 0.3749]], "relaxed_in": "r²SCAN", "starting_structure": "a measured one from the Crystallography Open Database"}, "ground_state": {"method": "r²SCAN", "program": "our DFT code", "energy_above_hull_meV_per_atom": 0, "magnetic_order": "none"}, "notes_on_the_results": {"notes": ["Aligned by the mean electrostatic potential, HSE06's valence-band top lies 0.44 eV below r²SCAN's, and its conduction-band bottom 0.30 eV above r²SCAN's, whose gap is 2.72 eV with the supercell's settings. Unless it is said below, a deep level stays put while those edges move, so its depth changes by that edge's shift.", "The level (+2/0) takes more than one electron at once, but there the charge +1 lies 0.02 eV higher, so near that a negative U isn't shown. The level (0/−2) takes more than one electron at once (negative U), and there the charge −1 lies 0.75 eV higher with its hole self-trapped (and its self-interaction taken out).", "At a charge of −2, it has 1 P at 2.22 Å and 2 Zn at 2.31 to 2.38 Å, and one S atom has moved 1.5 Å away from it. At a charge of 0, it has 1 S at 2.07 Å and 1 Zn at 2.32 Å. At a charge of +2, it has 2 S at 2.07 Å.", "At a charge of +2 the defect can capture an electron from the conduction-band bottom, which frees 2.88 eV. The atoms then move, by 11.9 amu^½ Å in mass-weighted distance, and give 1.44 eV to phonons, so the emission peaks at 1.44 eV. Of that relaxation, 0.14 eV is the correction for the cell's size, mostly for the ions' polarisation beyond it. The motion and its forces are only those within the cell. By the forces that set off that motion, the phonons' mean energy is 29 meV, and so the Huang–Rhys factor is 49. That makes the band 0.48 eV wide at half its height in the cold, and 0.68 eV at 300 K. The two states' parabolas cross 0.36 eV up, which is the classical barrier to capture without light. Any error in HSE06's gap passes into these energies. This capture is at the level (+2/+1), 0.58 eV above the valence-band top and 2.88 eV below the conduction-band bottom. That isn't among the levels above, since the state at a charge of +1 misses being stable by 0.02 eV where it comes nearest. In that state, with one unpaired electron and 59% of the atoms' spin on two S, it has 1 S at 1.97 Å and 1 Zn at 2.40 Å. Stiff modes rule the phonons' mean energy, and far softer ones the atoms' motion, so that Huang–Rhys factor can't be trusted. The electron is taken from its band's edge, though by this method it first traps itself in this crystal, by 0.42 eV, which would lower the zero-phonon line by as much. In our tests in GaN, this method's emission peaks were 0.15 to 0.9 eV too low.", "With the Fermi level at the valence-band top, the formation energy is 4.67 eV at a charge of −1. By these runs that charge is never stable.", "With the Fermi level less than 0.15 eV below the conduction-band bottom its energy is below zero, so it would form until it had pushed the Fermi level back.", "Each charge's spin was chosen at a k-point that splits degenerate levels, and in PBEsol unless another came close there, so a higher one may be the true one. Only its likeliest places were calculated, so a lower one may have been missed. Only the nearest neighbours are listed, so longer bonds may be left out. HSE06 often makes so wide a gap too narrow, by a few tenths of an eV or, in the widest, by over 2 eV, so levels may lie further from one edge or both than is given, and one just inside the true gap may be missed. The edges' error also passes into the formation energies of charged states, and of those with a shallow or localised carrier."], "on_the_method": {"known_error": "This sort of defect wasn't checked systematically, but donors' levels deeper than 0.1 eV were 0.4 eV from measured ones on average, and anion vacancies' 0.6 eV; formation energies were 0.5 eV off for Schottky and Frenkel pairs, nearly all in halides, and a like calculation of neutral oxygen vacancies was 0.8 eV off."}}, "run_times": {"this_property": ["Our DFT code, r²SCAN single point (26 atoms, 3×3×3 k-mesh): 17 s on 4 vCPUs (AMD EPYC).", "Our DFT code, HSE06 single point with band energies (26 atoms, 3×3×3 k-mesh, bands at 1 k-point): 2.6 min on 16 vCPUs (AMD EPYC).", "Our DFT code, r²SCAN single point with band energies (26 atoms, 32 k-points, bands at 4 k-points): 17 s on 4 vCPUs (AMD EPYC).", "Our DFT code, r²SCAN DFPT Γ-point phonons, permittivity and Born charges with their ground state (26 atoms, 36 k-points, further k-points of its own for the field's response): 1.7 min on 16 vCPUs (AMD EPYC).", "pydefect, finite-size charge corrections, 24 runs: 2 to 3 s each on 4 vCPUs, summing to 53 s.", "Its runs, timed or not, include those on the perfect crystal, and any on an element, but not those behind its hull of competing phases."]}}